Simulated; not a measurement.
{"formula": "La3ZnAlS7", "space_group": "P6_3", "property": "electronic permittivity and Born charges", "method": {"name": "HSE06 perturbation theory, with the ions held, on the structure from r²SCAN", "program": "dft", "known_error": "In our tests of HSE06 on 19 crystals without moments, the electronic permittivity was typically 2% from the measured one, and at worst 35% too low."}, "notes": ["The indices and the reflectance, at normal incidence, hold well below the gap and above the vibrations, and the polarisability is by Clausius and Mossotti's relation. A single permittivity is a mean over directions, and the single index and the reflectance follow from the mean electronic permittivity. The principal indices are listed lowest first, and the birefringence is their spread.", "Tensors have x along a and y in the plane of a and b, and a Born tensor is that of the atom at its site's listed position, with a row for each direction of the field. An element's sites are numbered in the structure's order.", "The structure's stability wasn't tested in HSE06.", "The remaining notes are on the crystal's structure and ground state.", "A crystal with this formula and space group has been made, but this one began from another, predicted structure, and needn't have the same arrangement of atoms.", "The gap in r²SCAN is typically 20 to 30% too narrow, by our tests."], "values": {"electronic_permittivity": 5.85, "refractive_index": 2.42, "principal_refractive_indices": [2.365, 2.446, 2.446], "birefringence": 0.081, "reflectance_below_the_gap": 0.172, "electronic_polarisability_Å3_per_formula_unit": 41.3, "electronic_permittivity_tensor": [[5.98, 0, 0], [0, 5.98, 0], [0, 0, 5.59]], "born_charges_e": [{"site": "La", "mean": 4.15, "tensor": [[3.74, -0.13, 0.3], [-0.08, 4.93, 0.52], [0.29, 0.19, 3.78]]}, {"site": "Zn", "mean": 1.52, "tensor": [[1.79, -0.01, 0], [0.01, 1.79, 0], [0, 0, 0.98]]}, {"site": "Al", "mean": 2.57, "tensor": [[2.37, 0.09, 0], [-0.09, 2.37, 0], [0, 0, 2.98]]}, {"site": "S1", "mean": -2.35, "tensor": [[-2.18, -0.02, 0], [0.02, -2.18, 0], [0, 0, -2.69]]}, {"site": "S2", "mean": -2.36, "tensor": [[-2.77, -0.09, 0.05], [-0.16, -2.09, -0.19], [0, -0.14, -2.23]]}, {"site": "S3", "mean": -2.37, "tensor": [[-2.67, 0.24, 0.25], [0.29, -2.47, -0.21], [0.35, -0.18, -1.97]]}]}, "structure": {"cell": {"a": 10.273, "c": 6.124}, "sites": [["La", "6c", 0.1381, 0.3753, 0], ["Zn", "2a", 0, 0, 0.0659], ["Al", "2b", "1/3", "2/3", 0.419], ["S", "2b", "1/3", "2/3", 0.7825], ["S", "6c", 0.0931, 0.2487, 0.5348], ["S", "6c", 0.1036, 0.5829, 0.2726]], "relaxed_in": "r²SCAN", "starting_structure": "a calculated one from the Alexandria database"}, "ground_state": {"method": "r²SCAN", "program": "dft", "energy_above_hull_meV_per_atom": 7, "magnetic_order": "none"}, "run_times": {"this_property": ["HSE06 single point (24 atoms, 12 k-points): 50 s on 16 vCPUs (Intel Xeon).", "HSE06 DFPT permittivity and Born charges with their ground state (24 atoms, 12 k-points, further k-points of its own for the field's response): 3.4 min on 32 vCPUs (Intel Xeon).", "Together these used 2.0 vCPU-hours."]}}